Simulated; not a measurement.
{"material": "amorphous Ba₁₀Te₉₀ oxide", "nominal_atomic_percent": {"Ba": 3.45, "O": 65.52, "Te": 31.03}, "how_its_cells_were_made": "The learned potential PET-MAD-S 1.6 cooled 6 melts of about 100 atoms (starting temperature 2700 to 3200 K) at 60 to 70 K/ps, with its pressure corrected to DFT's, to 45% of their starting temperature, and then to 300 K in a few ps. VASP, in r²SCAN+rVV10 without spin, then relaxed each glass's atoms and volume at 0 K. Springs kept the hot anions from pairing. So fast a quench leaves more disorder than a real glass has, and the composition may really crystallise or unmix.", "cell": "Number 2 of 6. One cell's values scatter about the glass's.", "atoms_in_the_cell": {"Ba": 4, "O": 66, "Te": 31}, "structure": {"method": "A learned potential's quench, last relaxed in r²SCAN+rVV10 by our DFT code.", "cubic_cell_side_angstrom": 11.794, "positions_angstrom": {"Ba": [[4.32, 0.6, 3.49], [2.29, 1.14, 7.89], [0.97, 8.6, 9.45], [8.45, 3.05, 9.38]], "O": [[0.2, 10.71, 3.28], [1.43, 8.57, 4.37], [5.58, 4.26, 6.32], [10.62, 7.42, 10.74], [8.54, 11.6, 11.38], [10.18, 6.39, 5.25], [6.56, 8.36, 7.73], [0.12, 6.75, 1.06], [2.15, 6.33, 11.06], [10.89, 6.74, 8.21], [6.23, 2.55, 4.01], [1.55, 5.93, 8.54], [2.98, 0.05, 11.6], [8.15, 8.58, 10.5], [9.79, 4.35, 1.44], [9.79, 9.14, 5.28], [7.89, 6.31, 6.24], [11.01, 4.22, 9.51], [9.66, 0.26, 4.92], [7.22, 2.28, 0.18], [6.06, 0.4, 5.79], [3.45, 3.34, 3.26], [2.47, 11.13, 4.9], [3.14, 9.36, 10.86], [1.6, 0.51, 1.78], [10.42, 1.12, 8.98], [9.19, 11.14, 7.29], [0.36, 1.56, 4.06], [6.2, 1.28, 8.38], [6.05, 7.83, 5.04], [3.76, 8.61, 8.58], [5.59, 10.65, 9.71], [8.46, 10.27, 3.16], [3.52, 2.17, 10.36], [9.38, 8.67, 8.29], [8.64, 5.63, 3.42], [10.64, 7.84, 3.0], [6.61, 11.76, 1.57], [4.29, 5.8, 9.37], [0.11, 0.42, 6.66], [9.57, 4.49, 7.29], [5.78, 3.54, 10.27], [4.14, 11.17, 7.49], [4.76, 5.74, 3.64], [0.97, 11.36, 9.45], [0.02, 2.68, 1.69], [6.26, 7.58, 2.19], [6.88, 5.56, 8.8], [2.87, 7.81, 1.51], [8.9, 7.07, 1.09], [10.43, 10.23, 9.97], [4.23, 2.23, 5.93], [5.52, 9.87, 3.1], [3.09, 7.25, 6.14], [1.64, 3.15, 5.75], [7.99, 5.11, 11.18], [1.48, 5.73, 4.41], [9.9, 2.32, 11.46], [0.81, 9.79, 0.23], [1.82, 9.56, 7.03], [10.81, 3.76, 5.0], [3.15, 3.76, 7.9], [5.24, 9.68, 0.41], [3.96, 5.12, 0.96], [4.63, 2.09, 0.95], [0.84, 2.03, 10.82]], "Te": [[6.16, 6.8, 6.84], [6.05, 5.46, 10.45], [10.61, 8.05, 0.96], [2.4, 1.86, 0.19], [11.65, 0.64, 2.49], [11.33, 0.19, 10.42], [3.59, 4.08, 6.07], [2.13, 6.16, 1.16], [9.26, 7.11, 9.44], [8.64, 10.09, 9.39], [9.15, 7.61, 4.1], [8.19, 5.33, 1.43], [9.06, 4.79, 5.42], [2.67, 4.9, 9.63], [1.27, 7.12, 5.61], [4.96, 9.0, 10.31], [6.04, 11.38, 7.65], [0.71, 3.55, 4.15], [4.85, 4.22, 2.43], [10.16, 0.92, 6.88], [0.81, 10.35, 5.11], [8.22, 0.91, 1.02], [2.54, 10.11, 0.77], [4.91, 7.75, 3.51], [6.74, 9.7, 1.66], [6.28, 2.42, 5.85], [11.15, 3.58, 0.18], [8.48, 10.54, 5.03], [5.38, 1.76, 11.04], [3.65, 9.23, 6.81], [11.45, 4.97, 7.89]]}}, "density": {"method": "The volume that VASP's r²SCAN+rVV10 gave after the learned potential's quench.", "known_error": "It was 4% from the measured density (root mean square) in 45 oxide glasses and dense films.", "g_per_cm3": 5.63}, "thermal_conductivity": {"method": "Calculated by the harmonic theory of Allen and Feldman, in r²SCAN+rVV10 without spin, by our plane-wave PAW DFT code. That relaxed the cell's atoms again at its volume, to 0.003 eV/Å, and found its force constants by perturbation theory, at 500 eV and Γ. They were interpolated to 4×4×4 wavevectors, with the long-ranged forces of the Born charges. A mode's diffusivity sums its couplings to the others by the heat flux, and we gave that sum's delta function a Gaussian's standard deviation of 0.85 meV, which is four spacings of the lower half of the modes. The modes have Bose–Einstein statistics, and the structure is frozen at every temperature. Anharmonicity, the long free paths of sound waves, any electrons' heat and a film's interfaces are left out.", "known_error": "It usually reads low, and it failed its check on films. For about 55 bulk oxide glasses at room temperature, it gave a median 0.8 of the measured value, and 0.65 to 1.1 for eight in ten. About a quarter of those were measured as diffusivities, which we multiplied by our own heat capacities. For 19 oxide and nitride films the median was 0.8 too, but that range was 0.5 to 1.6, and it predicted the changes between one laboratory's films no better than assuming none. In–Zn and In–Ga–Zn oxides read 0.45 to 0.75, and no oxide of Hf or Zr could be checked. Other temperatures are nearly unchecked, and the cold values can be much lower still, as Si₃N₄'s was at 100 K.", "at_300_k_w_per_m_k": 0.51, "along_x_y_and_z_at_300_k_w_per_m_k": [0.49, 0.49, 0.551], "by_temperature_w_per_m_k": {"100 K": 0.311, "150 K": 0.391, "200 K": 0.445, "250 K": 0.483, "300 K": 0.51, "400 K": 0.544, "500 K": 0.564, "600 K": 0.575}}, "dielectric_response": {"method": "Perturbation theory in r²SCAN+rVV10 by our DFT code, on a shifted 2×2×2 mesh, with the ions' part from the harmonic modes at Γ. One soft mode can dominate that part in a cell.", "known_error": "These weren't themselves checked against measurements. In 356 oxide cells both constants were a median 2% above those of a method in VASP, whose static constant erred by about 25% against measured oxides. That one was 1.6 to 1.8 times too high for five of nine films with much La or Zr, and only 0.4 to 0.6 of the four highest measured constants, those of Nb₂O₅, SrTa₂O₆, LaLuO₃ and a bismuth borate.", "electronic_dielectric_constant": 4.5, "static_dielectric_constant": 34.0, "mean_born_charges_e": {"Ba": 2.89, "O": -2.21, "Te": 4.33}}, "run_times": ["r²SCAN+rVV10 relaxation, perturbation theory with a field and Allen–Feldman sums in our DFT code (101 atoms): 824 s on 16 vCPUs (AMD EPYC)."]}